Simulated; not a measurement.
{"formula": "SrCoRuO6", "space_group": "P312", "property": "surface energy and band edges", "of": {"face": "(1 0 -1 1)", "terminations": ["2 O, with Ru at 0.47 Å beneath it as cut", "2 O, with Co at 0.46 Å beneath it as cut"]}, "method": {"name": "r²SCAN+U (U = 2.3 eV on Co) on a slab", "program": "dft", "known_error": "Magnets with a gap are untested, and on ten faces of other crystals ionisation energies were on average 0.8 eV too low in r²SCAN and 0.4 eV off in HSE06, and up to 1.7 and 1.1 too low. No slab in those tests had a U."}, "notes": ["The slab was started in the crystal's magnetic order, and no other was tried at the face.", "The band edges given are the crystal's own.", "The surface stress is rough: in our test on one face of a metal, it went from 0.8 to 1.9 N/m with the mesh and the thickness.", "The moments are sizes, for each element's outermost atoms, however deep those lie. Each is within a sphere whose radius is about 0.4 of its atom's shortest bond, so a change in that bond at the face changes the value by that alone.", "The cut breaks 5.8 Sr–O (2.53 Å), 2.9 Co–O (1.86 Å) and 2.9 Ru–O (1.88 Å) bonds per nm², for the two new faces together.", "The slab's two sides differ, so its energy and stress are their means, and any pair of numbers is in the order of the terminations.", "With a U, the d or f electrons at a face may have several states, and no other was sought.", "The slab is bare and stoichiometric. A learned potential (PET-OMat) chose its cut and starting positions, from which r²SCAN+U relaxed it, with its middle held. A reconstruction may have been missed.", "The remaining notes are on the crystal's structure and ground state.", "r²SCAN+U can choose the wrong magnetic order, or give one to a crystal that really has none."], "caution": "Some of these results are doubtful; see the notes after them.", "structure": {"cell": {"a": 5.022, "c": 5.294}, "sites": [["Sr", "1a", 0, 0, 0], ["Co", "1d", "1/3", "2/3", 0.5], ["Ru", "1f", "2/3", "1/3", 0.5], ["O", "6l", 0.0028, 0.3909, 0.698]], "relaxed_in": "r²SCAN+U (U = 2.3 eV on Co)", "starting_structure": "a calculated one from the Alexandria database", "slab": {"atoms": 108, "thickness_A": 20.2, "surface_cell": {"a": 5.02, "b": 13.7, "gamma": 90.0}}}, "values": {"mean_surface_energy_J_per_m2": 0.67, "ionisation_energy_eV": [5.88, 6.44], "electron_affinity_eV": [5.48, 6.04], "work_function_eV": [5.55, 6.11], "mean_tensile_surface_stress_averaged_over_directions_N_per_m": 0.8, "outer_atoms_move_out_from_slab_middle_A": [{"O": {"least": -0.02, "greatest": 0.41}}, {"O": {"least": -0.06, "greatest": 0.18}}], "moment_within_spheres_of_topmost_atoms_μB": [{"Ru": 0.26}, {"Ru": 0.69}], "their_moment_within_spheres_in_the_crystal_μB": [{"Ru": 0.58}, {"Ru": 0.58}]}, "ground_state": {"method": "r²SCAN+U", "program": "dft", "energy_above_hull_meV_per_atom": 50, "magnetic_order": "antiferromagnetic"}, "notes_on_the_results": {"notes": ["The slab has no gap. That may be because its faces have states of their own or charge passes between them, but also because its d or f electrons have filled other orbitals than in the crystal, so all its values are doubtful.", "A calculation of the band edges in HSE06 failed, since the slab's spins changed in one of its runs.", "Another cut of this face gives 0.7 J/m², as the mean of its two sides.", "The remaining notes are on the crystal's structure and ground state.", "The crystal has moments on Ru, which has no U, and in our tests on such compounds the gap in r²SCAN+U was typically a third of HSE06's.", "The ground state leaves out spin–orbit coupling, which is strong on Ru, and can change or remove the moments, and with them the order and any gap."]}, "run_times": {"this_property": ["The learned potential PET-OMat, first guess at the structure, which DFT may not use (18 atoms): 10 s on 4 vCPUs (AMD EPYC).", "The learned potential PET-OMat, screening and relaxations of candidate slabs, 4 runs: from 3.4 min (at most 96 atoms, 1 face) to 8.6 min (at most 200 atoms, 5 faces) on 16 vCPUs, summing to 21 min.", "r²SCAN+U relaxation in a fixed cell, 14 runs (spin-polarised, cell with vacuum): from 2.7 min (72 atoms, 10 k-points, 7 steps) to 26 min (126 atoms, 9 k-points, 14 steps) on 16 vCPUs, summing to 2.1 h.", "r²SCAN+U single point, 26 runs (spin-polarised): from 18 s (18 atoms, 180 k-points) to 20 min (108 atoms, 44 k-points, cell with vacuum) on 16 vCPUs, summing to 2.8 h.", "r²SCAN+U single point with band energies, 4 runs (bands at 14 k-points, spin-polarised, cell with vacuum): from 8.9 min (126 atoms, 12 k-points) to 22 min (162 atoms, 8 k-points) on 16 vCPUs, summing to 55 min.", "r²SCAN+U single point with band energies, 2 runs (18 atoms, bands at 1 k-point, spin-polarised): 18 s (32 k-points) and 28 s (108 k-points) on 4 vCPUs (Intel Xeon).", "HSE06 single point with band energies (18 atoms, 32 k-points, bands at 4 k-points, spin-polarised): 77 s on 16 vCPUs (AMD EPYC).", "HSE06 single point, 3 runs (4 k-points, spin-polarised, cell with vacuum): from 13 min (108 atoms) to 35 min (90 atoms) on 16 vCPUs, summing to 63 min.", "HSE06 single point, 3 runs (spin-polarised, cell with vacuum): from 24 min (108 atoms, 4 k-points) to 60 min (72 atoms, 8 k-points) on 32 vCPUs (Intel Xeon), summing to 1.9 h.", "Together these used 175 vCPU-hours.", "These runs were for 6 cuts of its faces together."]}}